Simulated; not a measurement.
{"formula": "Rb2SnSeS2", "space_group": "C2/m", "property": "Bader charges", "method": {"name": "r²SCAN+rVV10, with Bader's analysis of the density", "program": "our DFT code", "known_error": "In our tests on over 100 crystals, our DFT code's and VASP's mean charges of an element differed by 0.01 e in the median, and by about 0.3 e at most, in perchlorates, where our DFT code's match a calculation with all the electrons."}, "notes": ["Sites are numbered by element in the order of the structure's list, and are given only where an element's atoms differ by 0.05 e or more.", "A Bader charge is not an oxidation state: in a salt it's usually smaller, and in an alloy it also counts how the atoms share the space.", "Our own script averages the atoms' charges, and gives any maximum of the density on a bond between two like atoms of a non-metal or metalloid to those atoms.", "The values leave out spin–orbit coupling.", "The remaining notes are on the crystal's structure and ground state.", "The gap in r²SCAN+rVV10 is typically 20 to 30% too narrow, by our tests."], "structure": {"cell": {"a": 13.99, "b": 7.031, "c": 10.018, "beta": 125.85}, "sites": [["Rb", "4i", 0.0781, 0, 0.3639], ["Rb", "4i", 0.3002, 0, 0.1711], ["Sn", "4i", 0.3748, 0, 0.8071], ["Se", "4i", 0.3858, 0, 0.5705], ["S", "4g", 0, 0.2415, 0], ["S", "4i", 0.1938, 0, 0.7711]], "relaxed_in": "r²SCAN+rVV10", "starting_structure": "a calculated one, made by putting other elements into a structure from the Materials Project or the Crystallography Open Database and relaxing it with the learned potential PET-OMat"}, "values": {"mean_charges_e": {"Rb": 0.83, "Sn": 1.46, "Se": -0.99, "S": -1.06}, "charges_of_unlike_sites_e": {"S1": -1.02, "S2": -1.11}, "mean_basin_volumes_Å3": {"Rb": 29.6, "Sn": 19.6, "Se": 44.9, "S": 38.0}}, "ground_state": {"method": "r²SCAN+rVV10", "program": "our DFT code", "energy_above_hull_meV_per_atom": 0, "magnetic_order": "none"}, "run_times": {"this_property": ["Our DFT code, r²SCAN+rVV10 single point with Bader charges (12 atoms, 108 k-points): 7 s on 16 vCPUs (AMD EPYC)."]}}